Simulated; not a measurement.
{"formula": "Pt12Sn3Bi", "space_group": "P4/mmm", "property": "optical response and colour of a metal", "method": {"name": "r²SCAN", "program": "dft", "known_error": "In our tests on 21 metals, its reflectance near 633 nm missed the measured one by 4 percentage points in the median, but by 19 to 28 in copper, TiN and AuAl₂, and in an earlier test by 38 in VN."}, "notes": ["The spectrum is that of independent particles, without local fields or spin–orbit coupling. The free electrons' damping isn't calculated, but taken as 0.1 eV. The transitions between bands are smeared by 0.1 eV, and their lifetimes, which would smooth peaks and dips, are left out.", "A reflectance is a flat surface's at normal incidence, and the colour is that of its mirror reflection in daylight. They and ε are means over polarisations. The film is free-standing and has that mean ε, and the sunlight is AM1.5G. The sphere is far smaller than the wavelength, and a value for a range is a mean over photon energy.", "The lowest plasmon is taken as the first energy at which ε₁ rises through zero with an ε₂ under 2, or under 5 if that zero is sharp. The strongest peak of energy loss can lie far higher. Over 8 eV ε₁ often grazes zero, so the plasmon can be many eV wide, and another zero could have counted. Its energy hasn't been tested against measurement."], "values": {"unscreened_plasma_energy_of_free_electrons_eV": 2.37, "least_unscreened_plasma_energy_over_polarisations_eV": 1.96, "polarisation_of_plasmon_and_onset": "across c", "lowest_plasmon_eV": 22.05, "interband_onset_eV": null, "reflectance_percent": {"450 nm": 62, "550 nm": 60, "633 nm": 62, "650 nm": 61}, "permittivity_at_633_nm": {"ε1": 14, "ε2": 43}, "interband_ε2": {"0.5 eV": 19, "0.75 eV": 20, "1 eV": 19, "1.25 eV": 17, "1.5 eV": 25, "2 eV": 42, "3 eV": 20, "5 eV": 8.6}, "colour_CIELAB": {"L*": 82, "a*": 2, "b*": -1, "C*": 2}, "sunlight_absorbed_by_an_opaque_piece_percent": 44, "daylight_through_a_10_nm_film_percent": 12, "width_of_hyperbolic_range_eV": 0.0, "absorption_of_a_small_sphere_in_water_um2_per_um3": {"400 to 700 nm": 8.9, "700 to 1350 nm": 2.1}, "mean_interband_ε2_from_800_to_2500_nm": 20}, "structure": {"cell": {"a": 4.056, "c": 16.194}, "sites": [["Pt", "1a", 0, 0, 0], ["Pt", "1b", 0, 0, 0.5], ["Pt", "2g", 0, 0, 0.2471], ["Pt", "4i", 0, 0.5, 0.1235], ["Pt", "4i", 0, 0.5, 0.3679], ["Sn", "1c", 0.5, 0.5, 0], ["Sn", "2h", 0.5, 0.5, 0.245], ["Bi", "1d", 0.5, 0.5, 0.5]], "relaxed_in": "r²SCAN", "starting_structure": "a calculated one from the Alexandria database"}, "ground_state": {"method": "r²SCAN", "program": "dft", "energy_above_hull_meV_per_atom": 49, "magnetic_order": "none"}, "notes_on_the_results": {"notes": ["The free electrons' plasma energy is 2.37 eV (2.5 across c and 2.0 along c). The plasmon is given for light polarised across c, where the crystal conducts best. That polarisation's ε₁ first rises through zero at 0.44 eV, but with an ε₂ of 28 that is too damped to count as a plasmon. The lowest zero that is sharp, or has little loss, is the plasmon at 22.05 eV.", "Up to 8 eV, the mean ε₂ of the transitions between bands has a local peak of 43 at 1.9 eV. For light polarised across c, the ε₂ of the transitions between bands is already over 1 at 0.3 eV, the lowest energy that is looked at, so no onset is given. A clear window, in which it stays under 1 just above the plasmon, is looked for only where the plasmon lies under 5 eV.", "The absorption of a small sphere of it in water has no strong, clear peak between 0.5 and 5 eV, but rises to 55 μm² per μm³ by 5 eV. The sphere's plasmon needs ε₁ near −3.5 and a small ε₂.", "From 5.17 eV to 5.36 eV, ε₁ is negative for one polarisation and positive for another, and that is the widest of several such stretches. But to count as hyperbolic it has to be larger in size than ε₂ in both, and no such range is 0.05 eV wide. Within that stretch it comes nearest at 5.33 eV, where ε is 0.13 + 8.1i across c and −0.16 + 7.7i along c."]}, "run_times": {"this_property": ["r²SCAN single point with independent-particle optics (16 atoms, 256 k-points, 128-point k-mesh for the optics, 281 bands, k·p interpolation between the k-points): 4.5 min on 4 vCPUs (Intel Xeon)."]}}